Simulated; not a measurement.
{"formula": "K8BaTe6", "space_group": "I-42m", "property": "relaxed structure and formation energy", "method": {"name": "r²SCAN+rVV10", "program": "dft"}, "notes": ["A learned potential took the relaxation's first steps, and DFT finished it. No distortion of lower symmetry was looked for, except any that an order of spins or orbitals brings, so the crystal may be unstable against one.", "The values with spin–orbit coupling rest on a further run, with no atom moved. All the others leave it out.", "The hull is built from a list of measured and predicted phases of these elements, in the same method. Most of those were relaxed by a learned potential and then loosely by DFT, which in a few left the potential's cell as it was.", "A label such as Te1 counts that element's sites, in the structure's order.", "The formation energy is relative to bcc K, bcc Ba and trigonal Te.", "Our list of phases has no other structure of this formula, so none was compared."], "values": {"formation_energy_eV_per_atom": -1.27, "energy_above_hull_meV_per_atom": 21, "cohesive_energy_eV_per_atom": 2.91, "band_gap_eV": 0.0, "states_at_fermi_level_per_eV_per_atom": null, "unenhanced_sommerfeld_coefficient_mJ_per_K2_per_mol_of_atoms": null, "density_g_per_cm3": 3.52, "volume_Å3_per_atom": 38.27, "magnetic_order": "none", "formation_energy_with_spin_orbit_eV_per_atom": -1.265, "band_gap_with_spin_orbit_eV": 0.0, "states_at_fermi_level_with_spin_orbit_per_eV_per_atom": null, "dimensions_of_bonding": 3, "is_polar": false, "nearest_neighbours_Å": {"Te–Te": 3.07, "Ba–Te": 3.36, "K–Te": 3.57}, "neighbours": {"K": "6 Te at 3.57 to 3.74 Å and 1 K at 3.69 Å", "Ba": "4 Te at 3.36 Å [BaTe₄ tetrahedron, angles 101 to 127°]", "Te1": "2 Te at 3.07 Å (180° apart) and 8 K (4 at 3.57 and 4 at 3.62 Å)", "Te2": "1 Ba at 3.36 Å and 8 K (4 at 3.61, 2 at 3.64 and 2 at 3.74 Å)"}, "lowest_mixture_of_other_formulas": [{"formula": "K5Te3", "space_group": "I4/m", "share_of_atoms": 0.8, "formation_energy_eV_per_atom": -1.177, "structure_is_from": "the Materials Project"}, {"formula": "BaTe", "space_group": "Fm-3m", "share_of_atoms": 0.133, "formation_energy_eV_per_atom": -2.114, "structure_is_from": "the Materials Project"}, {"formula": "K2Te2", "space_group": "Pbam", "share_of_atoms": 0.067, "formation_energy_eV_per_atom": -1.014, "structure_is_by_analogy": true}], "energy_above_that_mixture_meV_per_atom": 21}, "structure": {"cell": {"a": 13.667, "c": 6.146}, "sites": [["K", "16j", 0.0882, 0.2793, 0.2592], ["Ba", "2a", 0, 0, 0], ["Te", "4c", 0, 0.5, 0], ["Te", "8i", 0.1557, 0.1557, 0.7566]], "relaxed_in": "r²SCAN+rVV10", "before_relaxation": {"source": "a calculated one, made by putting other elements into a structure from the Materials Project or the Crystallography Open Database and relaxing it with the learned potential PET-OMat", "space_group": "I-42m", "cell": {"a": 13.994, "c": 6.15}, "sites": [["K", "16j", 0.0891, 0.2774, 0.2592], ["Ba", "2a", 0, 0, 0], ["Te", "4c", 0, 0.5, 0], ["Te", "8i", 0.1546, 0.1546, 0.7579]]}}, "notes_on_the_results": {"notes": ["No moments survive from a start with parallel spins.", "With spin–orbit coupling it has no gap, as the last band that the electrons could fill and the next overlap by at least 0.25 eV. Without it there is none, as they overlap by at least 0.22 eV. The two overlaps come from different k-points, so a change in them needn't all be the coupling's.", "No value is given for the states at the Fermi level or the Sommerfeld coefficient, since the states vary too steeply with energy there for an average to describe them."], "on_the_method": {"known_error": "On compounds with a large volume per atom in our tests, it missed measured formation enthalpies by 0.06 eV per atom and volumes by 1.7% on average. Its competing phases and elements may have used any of our builds. Put on one zero, their energies agreed within 0.13 meV per atom in nine of ten, but about one magnetic run in fifty ended in another state."}}, "run_times": {"relaxation_and_ground_state": ["The learned potential PET-MAD, first guess at the structure, which DFT may not use (15 atoms): 12 s on 4 vCPUs (AMD EPYC).", "r²SCAN+rVV10 single point, 2 runs (15 atoms): 34 s (81 k-points, light settings) and 71 s (24 k-points, spin-polarised) on 4 vCPUs (Intel Xeon).", "r²SCAN+rVV10 single point (15 atoms, 81 k-points, spin-polarised, light settings): 20 s on 16 vCPUs (Intel Xeon).", "r²SCAN+rVV10 relaxation, 2 runs (15 atoms): 44 s (81 k-points, 6 steps) and 46 s (160 k-points, 5 steps) on 16 vCPUs (Intel Xeon).", "r²SCAN+rVV10 single point with band energies (15 atoms, 81 k-points, bands at 67 k-points): 31 s on 16 vCPUs (Intel Xeon).", "r²SCAN+rVV10 single point with density of states (15 atoms, 45 k-points, 360-point k-mesh for the density of states): 56 s on 16 vCPUs (Intel Xeon).", "r²SCAN+rVV10+SOC single point with density of states (15 atoms, 45 k-points, 360-point k-mesh for the density of states): 7.7 min on 16 vCPUs (Intel Xeon).", "r²SCAN+rVV10+SOC single point with band energies (15 atoms, 45 k-points, bands at 10 k-points): 63 s on 16 vCPUs (Intel Xeon).", "Together these used 3.3 vCPU-hours."]}}